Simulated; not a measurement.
{"material": "amorphous Ge₄₄In₁₁Se₂₇Te₁₈", "nominal_atomic_percent": {"Ge": 44.0, "In": 11.0, "Se": 27.0, "Te": 18.0}, "how_its_cells_were_made": "A learned potential (a NEP) cooled 6 melts of about 100 atoms (starting temperature 1200 K) at 0.7 K/ps, under 0.3 GPa, and another, PET-MAD, annealed them. VASP, in r²SCAN+rVV10 without spin, then relaxed each glass's atoms and volume at 0 K. The melts were cooled under a load, which was chosen to bring six trial glasses near their measured densities. So fast a quench leaves more disorder than a real glass has, and the composition may really crystallise or unmix.", "cell": "Number 2 of 6. One cell's values scatter about the glass's.", "atoms_in_the_cell": {"Ge": 44, "In": 12, "Se": 27, "Te": 18}, "structure": {"method": "A learned potential's quench, last relaxed in r²SCAN+rVV10 by our DFT code.", "cubic_cell_side_angstrom": 14.049, "positions_angstrom": {"Ge": [[2.15, 4.14, 0.35], [4.63, 13.24, 12.8], [8.59, 7.21, 0.01], [10.33, 3.96, 6.22], [0.33, 11.2, 11.49], [4.74, 6.37, 1.72], [1.85, 9.9, 5.48], [8.1, 0.31, 1.46], [4.13, 11.9, 0.81], [9.24, 3.46, 12.71], [11.53, 7.61, 3.52], [7.2, 12.51, 2.87], [8.25, 9.91, 11.71], [11.87, 3.87, 1.83], [13.53, 6.52, 4.53], [9.93, 3.5, 8.86], [12.93, 11.65, 7.95], [4.2, 10.85, 5.55], [3.43, 8.23, 13.54], [1.38, 6.41, 8.26], [13.34, 4.8, 10.3], [5.98, 3.0, 3.61], [9.34, 7.47, 10.78], [13.65, 4.21, 3.53], [5.27, 12.91, 4.5], [12.51, 8.77, 7.69], [13.56, 1.02, 12.57], [9.42, 4.12, 2.42], [11.83, 0.23, 4.31], [11.65, 10.32, 12.01], [10.03, 1.23, 14.05], [0.26, 4.76, 12.72], [10.08, 8.8, 8.74], [6.06, 1.01, 0.1], [2.79, 11.9, 11.39], [5.72, 5.46, 3.94], [6.55, 5.12, 9.81], [7.23, 11.49, 8.54], [8.19, 5.82, 3.75], [1.75, 7.52, 4.5], [8.9, 4.98, 10.61], [8.21, 2.12, 3.21], [5.71, 8.69, 2.55], [0.44, 11.98, 5.92]], "In": [[6.25, 7.78, 12.38], [11.92, 11.5, 1.56], [3.25, 7.31, 10.15], [13.26, 1.37, 8.36], [9.65, 11.43, 5.88], [3.47, 2.59, 10.69], [11.2, 7.53, 14.03], [8.19, 0.18, 11.26], [3.05, 12.91, 8.92], [6.09, 6.38, 6.43], [2.24, 2.48, 6.04], [6.7, 1.49, 7.36]], "Se": [[13.79, 12.86, 3.8], [8.08, 4.77, 0.47], [1.4, 3.06, 2.51], [8.85, 1.27, 8.93], [5.73, 3.99, 7.86], [8.35, 9.56, 7.17], [9.66, 10.22, 13.65], [6.28, 10.79, 1.29], [7.21, 12.95, 6.56], [9.36, 11.65, 3.34], [11.99, 4.94, 13.72], [4.99, 1.38, 5.2], [4.07, 9.77, 11.57], [12.85, 8.6, 1.62], [11.79, 2.77, 10.31], [11.75, 7.8, 11.41], [4.86, 0.79, 9.37], [10.52, 13.73, 12.29], [8.9, 6.18, 6.01], [8.93, 1.88, 5.5], [0.01, 13.05, 9.75], [10.08, 10.9, 10.1], [2.28, 13.48, 6.46], [6.98, 2.28, 12.24], [2.37, 6.74, 2.29], [5.91, 9.24, 4.9], [6.61, 12.22, 11.69]], "Te": [[1.06, 7.38, 12.38], [4.7, 10.59, 8.11], [4.66, 5.02, 11.69], [11.25, 13.49, 6.96], [1.42, 9.2, 8.05], [12.47, 1.34, 1.17], [8.42, 8.16, 2.54], [1.33, 3.45, 9.05], [12.83, 6.03, 7.06], [13.14, 2.45, 5.43], [4.81, 2.97, 1.33], [2.45, 10.0, 1.19], [12.04, 9.67, 5.23], [2.95, 5.94, 6.17], [6.15, 7.6, 9.04], [2.23, 1.62, 13.09], [0.14, 12.69, 13.71], [3.47, 13.58, 2.63]]}}, "density": {"method": "The volume that VASP's r²SCAN+rVV10 gave after the learned potential's quench.", "known_error": "It was about 4% under the measured density in 32 chalcogenide glasses and films.", "g_per_cm3": 5.39}, "thermal_conductivity": {"method": "Calculated by the harmonic theory of Allen and Feldman, in r²SCAN+rVV10 without spin, by our plane-wave PAW DFT code. That relaxed the cell's atoms again at its volume, to 0.003 eV/Å, and found its force constants by perturbation theory, at 300 eV and Γ. They were interpolated to 4×4×4 wavevectors. The long-ranged forces of the Born charges are left out in this cell, where the filled and empty levels at that k-point, which may be a defect's, lie within 0.5 eV, and the levels there are smeared by 0.05 eV. A mode's diffusivity sums its couplings to the others by the heat flux, and we gave that sum's delta function a Gaussian's standard deviation of 0.36 meV, which is four spacings of the lower half of the modes. The modes have Bose–Einstein statistics, and the structure is frozen at every temperature. Anharmonicity, the long free paths of sound waves, any electrons' heat and a film's interfaces are left out.", "known_error": "It usually reads low, and it failed its check on changes. For about 35 chalcogenide glasses and films at room temperature, it gave a median of about 0.75 of the measured value, and 0.6 to 1.15 for eight in ten. Most bulk selenides read about 0.7, as did Ge₂Sb₂Te₅, the best-measured film, while one laboratory's films and two Te-rich glasses mostly read high. It followed the changes among bulk Ge–Ga–Se glasses, but among like tellurides it did worse than assuming none. Other temperatures are unchecked, and many such glasses soften or crystallise below 600 K.", "at_300_k_w_per_m_k": 0.208, "along_x_y_and_z_at_300_k_w_per_m_k": [0.209, 0.218, 0.198], "by_temperature_w_per_m_k": {"100 K": 0.187, "150 K": 0.199, "200 K": 0.204, "250 K": 0.207, "300 K": 0.208, "400 K": 0.209, "500 K": 0.21, "600 K": 0.21}}, "run_times": ["r²SCAN+rVV10 relaxation, perturbation theory and Allen–Feldman sums in our DFT code (101 atoms): 1,033 s on 16 vCPUs (AMD EPYC)."]}